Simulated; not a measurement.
{"formula": "K2CuF4", "space_group": "Cmce", "property": "refractive index and optical absorption", "method": {"name": "r²SCAN by independent particles, moved to HSE06's gap, without excitons, local fields, phonons or spin–orbit coupling", "program": "dft", "known_error": "We have no test on magnets, and in our tests on 54 other crystals with direct gaps over 1.2 eV, it missed the refractive index measured below the gap by 3% on average."}, "notes": ["The onsets share the error of HSE06's gap. In our tests on 44 magnetic insulators of 3d metals, HSE06 missed the measured gap, mostly an edge of absorption, by 0.7 eV on average, and was usually too wide.", "Coordinates of k are in the reciprocal axes of the conventional cell.", "The remaining notes are on the crystal's structure and ground state.", "r²SCAN can choose the wrong magnetic order, or give one to a crystal that really has none."], "caution": "Some of these results are doubtful; see the notes after them.", "structure": {"cell": {"a": 12.695, "b": 5.835, "c": 5.835}, "sites": [["K", "8d", 0.3584, 0, 0], ["Cu", "4a", 0, 0, 0], ["F", "8d", 0.1531, 0, 0], ["F", "8f", 0, 0.2304, 0.2304]], "relaxed_in": "r²SCAN", "starting_structure": "a measured one from the Crystallography Open Database"}, "values": {"refractive_index_at_long_wavelengths": 1.49, "electronic_permittivity": 2.22, "refractive_index_at_589_nm": 1.51, "refractive_index_at_589_nm_by_polarisation": {"along a": 1.44, "along b": 1.55, "along c": 1.55}, "birefringence_at_long_wavelengths": 0.082, "birefringence_at_589_nm": 0.106, "abbe_number": 27, "onset_of_direct_absorption_at_1_per_μm_eV": 4.67, "onset_above_band_gap_eV": 0.03, "onset_of_direct_absorption_at_10_per_μm_eV": 4.67, "direct_absorption_at_589_nm_per_μm": 0, "efficiency_of_an_ideal_solar_cell_0.5_μm_thick_by_direct_absorption_percent": 0.0}, "ground_state": {"method": "r²SCAN", "program": "dft", "energy_above_hull_meV_per_atom": 0, "magnetic_order": "ferromagnetic", "kind_of_order_is_decided_in_this_method": false}, "notes_on_the_results": {"notes": ["Every transition is moved up by 3.24 eV, which makes the least direct gap 4.67 eV, as in HSE06. The band gap in HSE06 is 4.64 eV, and without phonons nothing is absorbed between the two.", "The transition across r²SCAN's least direct gap, at a point near k = (0.07, 0.15, 0.26), is weak: its Kane energy 2|p|²/m is 0.33 eV, as a mean over polarisations (0.00 along a, 0.53 along b and 0.47 along c). No transition at that point up to 3.0 eV higher has a mean Kane energy of 1 eV. But absorption is strong just above that gap, so the transition across the least direct gap doesn't describe the edge.", "Some polarisation reaches 1 per μm at 4.67 eV, and each has done so by 5.78 eV. But they don't all reach it at once until 7.81 eV. By axis, it is first reached at 5.78 eV along a, 4.67 eV along b and 4.67 eV along c.", "Up to 12 eV, the mean ε₂, smoothed, has 5 peaks, of which the lowest in energy and the most prominent are 4.1 at 4.8 eV, 0.93 at 8.6 eV, 0.69 at 9.2 eV and 0.79 at 9.8 eV.", "The shift exceeds the gap that it corrects, so the strength of the absorption near the edge is uncertain. Where that absorption is strong, the index is uncertain too, even at long wavelengths. In a magnet one shift for all transitions is crude, and those within an ion's own shell, which colour many such crystals, are missing.", "The remaining notes are on the crystal's structure and ground state.", "The magnetic order is undecided, since the lowest states are too close to rank with confidence.", "Without a U, the gap in r²SCAN of a compound with moments on an open d shell can be several times too narrow."]}, "run_times": {"this_property": ["HSE06 single point with band energies (14 atoms, 36 k-points, bands at 7 k-points, spin-polarised): 43 s on 16 vCPUs (AMD EPYC).", "r²SCAN single point with independent-particle optics, 2 runs (14 atoms, 200 k-points, spin-polarised): 23 s (1 k-point for the optics, 19 empty bands) and 4.0 min (46 empty bands) on 16 vCPUs (AMD EPYC).", "Together these used 82 vCPU-minutes."]}}